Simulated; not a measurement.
{"formula": "Ag2Al2TeS3", "space_group": "C2", "property": "electronic permittivity and Born charges", "method": {"name": "HSE06 perturbation theory, with the ions held, on the structure from r²SCAN", "program": "dft", "known_error": "In our tests of HSE06 on 19 crystals without moments, the electronic permittivity was typically 2% from the measured one, and at worst 35% too low."}, "notes": ["The indices and the reflectance, at normal incidence, hold well below the gap and above the vibrations, and the polarisability is by Clausius and Mossotti's relation. A single permittivity is a mean over directions, and the single index and the reflectance follow from the mean electronic permittivity. The principal indices are listed lowest first, and the birefringence is their spread.", "Tensors have x along a and y in the plane of a and b, and a Born tensor is that of the atom at its site's listed position, with a row for each direction of the field. An element's sites are numbered in the structure's order.", "The structure's stability wasn't tested in HSE06.", "The values leave out spin–orbit coupling.", "The remaining notes are on the crystal's structure and ground state.", "r²SCAN puts Cu's and Ag's filled d levels too high, so such a compound's gap is typically 0.6 to 1.1 eV too narrow, and can close."], "structure": {"cell": {"a": 12.043, "b": 5.796, "c": 6.028, "beta": 117.45}, "sites": [["Ag", "4c", 0.1412, 0, 0.8708], ["Al", "4c", 0.1313, 0.544, 0.3967], ["Te", "2a", 0, 0.3008, 0], ["S", "2b", 0, 0.7446, 0.5], ["S", "4c", 0.2496, 0.2874, 0.6989]], "relaxed_in": "r²SCAN", "starting_structure": "a calculated one from the Open Quantum Materials Database"}, "values": {"electronic_permittivity": 5.61, "refractive_index": 2.37, "principal_refractive_indices": [2.328, 2.365, 2.41], "birefringence": 0.082, "reflectance_below_the_gap": 0.165, "electronic_polarisability_Å3_per_formula_unit": 27.0, "electronic_permittivity_tensor": [[5.43, 0, -0.05], [0, 5.59, 0], [-0.05, 0, 5.8]], "born_charges_e": [{"site": "Ag", "mean": 1.11, "tensor": [[1.0, -0.02, -0.1], [0.03, 1.17, -0.1], [-0.09, -0.04, 1.17]]}, {"site": "Al", "mean": 2.64, "tensor": [[2.62, 0, 0.06], [0.07, 2.61, -0.04], [0.04, 0.15, 2.7]]}, {"site": "Te", "mean": -1.39, "tensor": [[-1.02, 0, -0.16], [0, -1.22, 0], [-0.23, 0, -1.91]]}, {"site": "S1", "mean": -2.03, "tensor": [[-2.57, 0, 0.34], [0, -1.82, 0], [0.43, 0, -1.7]]}, {"site": "S2", "mean": -2.05, "tensor": [[-1.82, 0.51, -0.05], [0.66, -2.26, 0.27], [-0.04, 0.39, -2.06]]}]}, "ground_state": {"method": "r²SCAN", "program": "dft", "energy_above_hull_meV_per_atom": 49, "magnetic_order": "none"}, "run_times": {"this_property": ["HSE06 single point (8 atoms, 3×3×3 k-mesh): 15 s on 16 vCPUs (AMD EPYC).", "HSE06 DFPT permittivity and Born charges with their ground state (8 atoms, 3×3×3 k-mesh, 4×4×4 k-mesh for the field's response in a reduced basis, 8×8×8 k-mesh for the sum of the electric susceptibility, 2×2×2 k-mesh for the exact exchange in that response): 11 min on 32 vCPUs (AMD EPYC).", "Together these used 6.1 vCPU-hours."]}}